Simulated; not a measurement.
{"formula": "NiGeTeO6", "space_group": "P-31c", "property": "lattice thermal conductivity", "of": {"temperature_K": 600}, "method": {"name": "the phonons' Boltzmann equation with three-phonon, four-phonon and isotope scattering but none by spins, and wave-like tunnelling between branches, on forces from r²SCAN+U", "program": "The DFT code, phono3py 4.13 and FourPhonon 1.3, with our own scripts for the force constants", "known_error": "In our test of r²SCAN near 300 K on 44 crystals that are bonded in three dimensions, it lay typically 13% above single crystals' measured values and 50% above polycrystals', and one in ten was off by a factor of 2. None of those was a metal or a magnet, or held hydrogen."}, "notes": ["The crystal is taken as perfectly ordered, and any mixing of its elements on one kind of site, as in a solid solution, would usually lower the conductivity, and greatly if their masses differ widely.", "The conductivity is a mean over directions, for the perfect lattice as it is at 0 K, whether or not that survives to this temperature.", "The force constants were fitted to the forces in 78 randomly displaced supercells, with Born charges found by perturbation theory with PBEsol+U, on the crystal as relaxed in that, with a U of 6.2 eV on Ni.", "The forces are those of the antiferromagnetic state that was calculated, at 0 K. Heat that the spins carry is left out, and so is their scattering of phonons. That scattering would lower the lattice's part, above all where the spins are disordered. In our test at 300 K, MnF₂, MnO and MnTe, and NiO and Fe₂O₃ with a U, came out at 0.7 to 1.4 times their measured conductivities, but Cr₂O₃ at 3.4 times.", "The strongest bonds set the cubic forces' share, which says little of a loosely held atom.", "The carriers' medians are weighted by the heat that each mode carries, and that of the free path needn't be the product of the other two. These medians follow whichever modes still carry the heat, so more scattering can raise them.", "Branches are counted from the lowest at each wavevector.", "The phonons' mesh has 405 wavevectors, and a listed mode's share of the heat is that of all its equivalent wavevectors together. The modes nearest Γ also stand for the longer waves that the mesh misses, so their shares, and those of the lowest frequencies, depend on the mesh.", "Tunnelling between branches is in the conductivity, and is left out of the shares of the heat and of the medians.", "The heat capacity and the diffusivity too are the vibrations' alone.", "Wavevectors q are in the reciprocal axes of the conventional cell.", "The values leave out spin–orbit coupling.", "The remaining notes are on the crystal's structure and ground state.", "In our tests on oxides of divalent Mn or Ni, the gap in r²SCAN with a U was mostly too narrow, by up to 1.8 eV.", "r²SCAN+U can choose the wrong magnetic order, or give one to a crystal that really has none."], "structure": {"cell": {"a": 4.97, "c": 8.908}, "sites": [["Ni", "2b", 0, 0, 0], ["Ge", "2c", "1/3", "2/3", 0.25], ["Te", "2d", "2/3", "1/3", 0.25], ["O", "12i", 0.005, 0.3579, 0.1335]], "relaxed_in": "r²SCAN+U (U = 2.4 eV on Ni)", "starting_structure": "a calculated one from the Alexandria database"}, "values": {"conductivity_W_per_m_K": 6.6, "conductivity_by_axis_W_per_m_K": {"a": 7.3, "b": 7.3, "c": 5.1}, "isotopically_pure_conductivity_W_per_m_K": 6.6, "conductivity_in_100_nm_grains_W_per_m_K": 4.9, "conductivity_by_axis_within_one_100_nm_grain_W_per_m_K": {"a": 5.4, "b": 5.4, "c": 3.7}, "frequency_below_which_heat_is_carried_in_100_nm_grains_cm-1": {"50%": 102, "90%": 288}, "percent_of_heat_by_the_lowest_three_branches_in_100_nm_grains": 53, "lattice_thermal_diffusivity_mm2_per_s": 1.9, "isochoric_heat_capacity_MJ_per_m3_K": 3.54, "heat_carriers": {"median_free_path_nm": 24, "median_speed_km_per_s": 3.5, "median_lifetime_ps": 6.0, "percent_of_heat_capacity_that_carries_half_the_heat": 0.89}, "frequency_below_which_heat_is_carried_cm-1": {"50%": 82, "90%": 257}, "percent_of_heat_by_frequency_cm-1": {"0 to 50": 20, "50 to 100": 40, "100 to 150": 22, "150 to 200": 3, "200 to 250": 4, "250 to 300": 4, "300 to 350": 2, "over 350": 5}, "percent_of_heat_by_branch": {"1": 16, "2": 26, "3": 20, "4": 9, "5": 9, "6": 2, "7 to 54": 18}, "modes_that_carry_the_most_heat": [{"branch": 3, "at": "q = (1/9, 0, 0)", "equivalent_wavevectors": 6, "frequency_cm-1": 64, "speed_km_per_s": 7.3, "lifetime_ps": 16, "percent_of_heat": 8.6}, {"branch": 2, "at": "q = (1/9, 0, 1/5)", "equivalent_wavevectors": 12, "frequency_cm-1": 42, "speed_km_per_s": 3.7, "lifetime_ps": 30, "percent_of_heat": 6.7}, {"branch": 3, "at": "q = (1/9, 0, 1/5)", "equivalent_wavevectors": 12, "frequency_cm-1": 73, "speed_km_per_s": 6.6, "lifetime_ps": 7.5, "percent_of_heat": 5.2}, {"branch": 2, "at": "q = (1/9, 0, 0)", "equivalent_wavevectors": 6, "frequency_cm-1": 34, "speed_km_per_s": 3.9, "lifetime_ps": 29, "percent_of_heat": 4.4}, {"branch": 1, "at": "q = (1/9, 0, 1/5)", "equivalent_wavevectors": 12, "frequency_cm-1": 42, "speed_km_per_s": 3.7, "lifetime_ps": 15, "percent_of_heat": 3.2}, {"branch": 3, "at": "q = (0, 0, 1/5)", "equivalent_wavevectors": 2, "frequency_cm-1": 42, "speed_km_per_s": 5.5, "lifetime_ps": 34, "percent_of_heat": 3.1}, {"branch": 2, "at": "q = (1/9, 0, 2/5)", "equivalent_wavevectors": 12, "frequency_cm-1": 64, "speed_km_per_s": 3.5, "lifetime_ps": 17, "percent_of_heat": 2.7}, {"branch": 5, "at": "q = (2/9, 0, 1/5)", "equivalent_wavevectors": 12, "frequency_cm-1": 129, "speed_km_per_s": 6.4, "lifetime_ps": 3.6, "percent_of_heat": 1.8}], "heat_capacity_weighted_anharmonic_linewidth_percent_of_frequency": 2.4, "cubic_forces_at_classical_thermal_displacements_percent_of_harmonic": 16, "four_phonon_percent_of_heat_carrying_phonons_scattering": 8, "tunnelling_percent_of_conductivity": 7}, "ground_state": {"method": "r²SCAN+U", "program": "dft", "energy_above_hull_meV_per_atom": 18, "magnetic_order": "antiferromagnetic"}, "notes_on_the_results": {"notes": ["The conductivity would be 9% higher without four-phonon scattering, and 1% higher in the relaxation-time approximation.", "Our own correction for the longest sound waves, which phono3py's mesh samples poorly, gives 13% of the conductivity.", "The grains' walls are taken to scatter every phonon. The conductivity in grains includes 0.44 W/(m K) of tunnelling, which was calculated again with the walls' scattering added to the modes' widths. The values by axis within one grain include tunnelling.", "Tunnelling isn't calculated again for the mean values without four-phonon scattering and with one isotope of each element, but is held at 0.44 W/(m K).", "By the fitted force constants, the lowest optical mode at Γ is 89 cm⁻¹, moving the atoms mostly perpendicular to c, with 45% of its kinetic energy on Te, 28% on O and 27% on Ge; and the lowest mode of the waves that double the cell, at A, is 59 cm⁻¹, moving the atoms mostly perpendicular to c, with 39% of its kinetic energy on Te, 27% on O, 22% on Ge and 12% on Ni. A mode can be low because its atoms are heavy, so these shares needn't show which atom is held most loosely.", "A separate calculation of its harmonic spectrum, by frozen waves, found no imaginary mode at its own wavevectors."]}, "run_times": {"this_property": ["Drawing of randomly displaced supercells: 2 s on 4 vCPUs (AMD EPYC).", "r²SCAN+U single point, 82 runs (spin-polarised): from 12 s (54 atoms, 6 k-points) to 43 s (90 atoms, 2×2×2 k-mesh) on 16 vCPUs (AMD EPYC), summing to 34 min.", "PBEsol+U single point (18 atoms, 75 k-points, spin-polarised): 11 s on 4 vCPUs (AMD EPYC).", "PBEsol+U single point (18 atoms, 320 k-points, spin-polarised): 10 s on 16 vCPUs (AMD EPYC).", "PBEsol+U relaxation (18 atoms, 75 k-points, spin-polarised, 6 steps): 9 s on 16 vCPUs (AMD EPYC).", "PBEsol+U single point with band energies, 2 runs (18 atoms, 320 k-points, spin-polarised): 14 s (bands at 10 k-points) and 16 s (bands at 71 k-points) on 16 vCPUs (AMD EPYC).", "PBEsol+U DFPT permittivity and Born charges with their ground state (18 atoms, 75 k-points, further k-points of its own for the field's response, spin-polarised): 49 s on 16 vCPUs (AMD EPYC).", "phono3py and FourPhonon, phonon Boltzmann transport with three-phonon scattering and randomly sampled four-phonon processes, after a fit of force constants to given forces (18 atoms, 405 three-phonon q-points): 4.4 min on 16 vCPUs (Intel Xeon).", "Together these used 11 vCPU-hours."]}}